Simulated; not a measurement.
{"material": "amorphous SiO₂/largely crystalline HfO₂ with an oxide layer of 75% Ra and 25% Ta", "family": "dipole layers between amorphous silica and largely crystalline hafnia", "design": {"dopant": "Ra", "codopant": "Ta", "share": 25}, "added_cations_1e14_per_cm2": {"Ra": 5.44, "Ta": 1.81}, "method": "Learned potentials made this structure. NEP89 quenched the two films, and PET-MAD relaxed them, and then, with every mass set to 25 u, melted the middle of the stack at 5000 K, held it at 3200 K for 4.5 ps, cooled it to 1400 K in 9 ps and then to 100 K, and relaxed it. r²SCAN at 500 eV (PAW, Γ point, dipole correction) then relaxed it for up to 12 steps, towards 0.12 eV/Å. Atoms tagged 0 stayed where the potentials put them, and those tagged 2 moved as one body. The undoped stacks' and crystalline oxides' values were calculated beforehand in the DFT code, with the same PAW files. A threshold shift is the vacuum step of a blank, which is the same stack with a layer of HfO₂, less this stack's.", "check_against_measurements": "This method missed its check: for six elements, differences between mean shifts were 0.32 V off, where 0.25 was allowed and predicting no change gives 0.44. That supports a large change's direction, and not its size. The other quantities are unchecked. No measured shift was compared for Ra.", "limits": "There is no silicon channel, gate metal or fixed charge, and the layer was put at the interface by hand. The potentials have no explicit long-range electrostatics. PET-MAD's energies favour large dipoles more than r²SCAN's do, so it probably exaggerates differences between layers. The slab's free faces can set its gap. The melt's height is fixed by an assumed volume for each oxide, which the added thickness mostly repeats.", "note": "This is one small glass. Its step scatters from glass to glass by 0.6 to 1.2 V, depending on the layer, so only the mean of many is a prediction. A state's shares are as the DFT code divides it among the atoms, and another division would give other shares.", "zero_of_the_shifts": "The blank only adds HfO₂ to HfO₂, which should shift nothing, yet its vacuum step lies 0.26 ± 0.05 V from that of the stack with no layer, for an unknown cause. So the zero of these shifts is unsure by about that much, and those from the blank were mostly more negative than the measured ones.", "threshold_shift_of_all_cells_V": {"mean": -0.951, "standard_error": 0.089, "cells": 128, "mean_from_the_stack_with_no_layer": -0.686}, "r2SCAN": {"vacuum_step_hafnia_less_silica_eV": -0.67, "slab_gap_eV": 3.501, "highest_filled_state_shares": {"O": 0.93, "Si": 0.0, "Hf": 0.02, "Ra": 0.04, "Ta": 0.0}, "lowest_empty_state_shares": {"O": 0.39, "Si": 0.08, "Hf": 0.04, "Ra": 0.01, "Ta": 0.49}, "threshold_shift_V": -0.792, "largest_force_left_eV_per_angstrom": 0.087, "dopants": {"Ra": {"effective_coordination_number": 7.29, "oxygen_bond_angstrom": 2.83, "share_of_its_oxygens_on_Si": 0.21, "share_of_its_oxygens_on_Hf": 0.89}, "Ta": {"effective_coordination_number": 5.16, "oxygen_bond_angstrom": 1.968, "share_of_its_oxygens_on_Si": 0.58, "share_of_its_oxygens_on_Hf": 0.5}}, "Si_O_Si_bridges": 42, "oxygens_on_one_Si": 12, "O_O_bonds": 0}, "structure_from_the_learned_potentials": {"cell_angstrom": [10.5, 10.5, 30.0], "elements": "O Si O O O O O O O O O O O Si Si Si O O Si Si O O O O Si Si O Si Si O Si O Si O O O O Si O Si Si O O O Si O O O O O Si O O O O O O O Si O Si O Si O O Si Si Si Si O O O Hf O O Hf Hf O O O O O O O O O O O O Hf O O O Hf O Hf O O O O O O Hf O Hf O O Hf Hf Hf O O Hf O O O Hf Hf O O O O Hf O Hf Hf O Hf O Hf O Hf O O Hf Hf O O O Hf O O O Hf Ra O Ra Ra O O O Ra Ta O Ta O Ra O O O O Ra O", "tags": "0110011100010000110011011111000110010011100000101001011000011110001100111112112222211121222111121121222111221121222211221121212211222112221112121111111111111111111", "positions_angstrom": [[9.02, 7.674, 6.112], [9.138, 0.122, 14.539], [4.361, 8.447, 11.448], [6.569, 7.898, 8.722], [5.704, 0.952, 7.764], [5.424, 4.355, 14.467], [8.252, 10.243, 13.199], [1.935, 1.958, 9.734], [7.184, 9.766, 6.174], [5.627, 4.313, 5.546], [6.888, 3.154, 7.431], [0.574, 6.802, 10.4], [9.786, 10.264, 6.072], [10.114, 6.482, 6.45], [3.222, 9.884, 6.392], [6.782, 3.162, 5.803], [0.0, 7.896, 12.715], [4.894, 5.91, 12.686], [4.653, 4.762, 6.812], [9.652, 3.538, 6.087], [5.628, 6.212, 10.4], [8.958, 9.771, 15.95], [3.261, 10.345, 7.944], [5.626, 2.472, 9.843], [5.721, 4.37, 12.898], [1.885, 6.188, 9.741], [2.282, 9.833, 10.227], [9.89, 7.09, 11.455], [9.175, 4.836, 8.709], [6.327, 1.685, 5.312], [5.993, 0.391, 6.24], [7.636, 10.053, 10.505], [3.328, 9.761, 11.502], [0.166, 2.249, 5.945], [3.303, 5.57, 6.387], [9.371, 5.638, 11.977], [5.41, 5.811, 7.778], [2.508, 6.942, 6.804], [4.089, 0.726, 11.321], [9.544, 2.913, 15.384], [7.883, 8.747, 9.51], [2.224, 7.022, 8.397], [3.272, 8.268, 6.312], [9.987, 6.098, 8.042], [8.67, 9.215, 6.603], [1.891, 0.118, 5.771], [8.688, 7.752, 10.539], [4.352, 3.371, 7.648], [9.752, 3.569, 13.859], [10.084, 5.055, 5.64], [0.534, 0.724, 6.474], [9.841, 3.961, 9.974], [1.067, 7.062, 6.093], [2.502, 9.763, 12.864], [7.245, 4.126, 12.387], [8.748, 9.251, 8.224], [8.274, 3.358, 5.231], [9.363, 3.619, 7.67], [5.638, 2.512, 8.237], [0.534, 2.505, 15.964], [7.858, 0.535, 11.824], [3.04, 6.304, 10.86], [1.059, 3.3, 10.148], [4.597, 10.316, 5.672], [0.81, 0.624, 8.104], [6.348, 6.304, 8.978], [5.224, 1.893, 11.307], [4.472, 6.813, 11.347], [2.168, 0.381, 8.994], [7.698, 5.417, 8.973], [8.828, 1.852, 11.639], [1.781, 4.575, 9.453], [7.332, 9.273, 17.14], [0.182, 3.548, 21.023], [3.997, 5.808, 16.526], [1.972, 0.812, 24.337], [2.039, 4.367, 20.401], [0.433, 7.991, 15.958], [3.722, 7.211, 24.768], [3.721, 10.018, 24.709], [7.22, 10.02, 24.717], [7.223, 1.961, 24.767], [3.722, 4.768, 24.714], [0.003, 6.306, 20.998], [3.529, 2.125, 16.249], [6.582, 7.602, 16.798], [8.962, 4.815, 22.761], [5.888, 10.354, 16.217], [8.971, 7.536, 22.953], [8.971, 0.814, 24.339], [5.47, 10.063, 22.755], [6.502, 10.148, 18.779], [2.82, 7.524, 14.497], [8.991, 4.786, 20.665], [3.415, 0.43, 18.212], [1.972, 6.063, 24.341], [1.794, 5.881, 19.155], [5.378, 7.711, 19.568], [8.961, 10.064, 22.755], [3.341, 6.12, 21.041], [7.22, 4.771, 24.722], [5.471, 4.815, 22.76], [5.473, 0.813, 24.34], [9.0, 5.884, 19.015], [5.377, 6.23, 20.834], [3.556, 8.842, 21.067], [3.722, 1.959, 24.767], [0.223, 3.399, 23.241], [5.535, 9.535, 20.478], [1.21, 8.683, 14.088], [1.97, 4.81, 22.758], [1.918, 3.022, 18.827], [3.724, 8.649, 23.238], [1.973, 2.284, 22.949], [5.472, 7.536, 22.955], [1.969, 10.059, 22.754], [3.676, 5.694, 14.651], [8.978, 7.626, 20.269], [0.22, 10.018, 24.706], [0.223, 7.211, 24.767], [5.021, 0.978, 20.488], [5.433, 4.793, 19.568], [0.222, 8.648, 23.237], [0.302, 0.552, 18.359], [7.222, 3.404, 23.244], [1.843, 1.624, 17.306], [7.223, 7.212, 24.769], [3.723, 3.4, 23.241], [2.166, 4.59, 14.546], [5.553, 2.89, 20.263], [0.224, 1.96, 24.766], [8.971, 6.065, 24.344], [5.474, 2.286, 22.955], [1.618, 10.222, 16.347], [4.956, 1.199, 17.289], [5.473, 6.064, 24.345], [8.972, 2.288, 22.953], [0.221, 4.769, 24.712], [9.073, 8.789, 18.5], [1.785, 7.426, 20.506], [3.665, 3.3, 21.091], [1.972, 7.533, 22.951], [1.434, 8.448, 18.667], [7.222, 8.653, 23.241], [8.844, 0.744, 20.289], [0.178, 10.486, 14.102], [6.581, 5.019, 17.048], [3.924, 8.222, 17.18], [0.139, 8.771, 21.042], [8.903, 4.004, 16.321], [6.421, 1.216, 12.108], [2.247, 2.169, 13.705], [9.193, 3.741, 12.094], [7.4, 8.911, 21.088], [0.306, 9.29, 17.393], [8.66, 1.604, 15.034], [2.306, 0.752, 20.545], [7.44, 3.291, 21.0], [7.526, 6.254, 21.037], [5.992, 2.511, 18.354], [0.747, 3.275, 11.73], [0.713, 5.387, 16.826], [4.756, 3.231, 12.146]]}, "structure_after_r2SCAN": {"cell_angstrom": [10.5, 10.5, 30.0], "elements": "O Si O O O O O O O O O O O Si Si Si O O Si Si O O O O Si Si O Si Si O Si O Si O O O O Si O Si Si O O O Si O O O O O Si O O O O O O O Si O Si O Si O O Si Si Si Si O O O Hf O O Hf Hf O O O O O O O O O O O O Hf O O O Hf O Hf O O O O O O Hf O Hf O O Hf Hf Hf O O Hf O O O Hf Hf O O O O Hf O Hf Hf O Hf O Hf O Hf O O Hf Hf O O O Hf O O O Hf Ra O Ra Ra O O O Ra Ta O Ta O Ra O O O O Ra O", "tags": "0110011100010000110011011111000110010011100000101001011000011110001100111112112222211121222111121121222111221121222211221121212211222112221112121111111111111111111", "positions_angstrom": [[9.02, 7.674, 6.112], [9.052, -0.024, 14.311], [4.376, 8.451, 11.375], [6.569, 7.898, 8.722], [5.704, 0.952, 7.764], [5.337, 4.29, 14.387], [8.151, 10.1, 12.991], [1.919, 1.965, 9.72], [7.184, 9.766, 6.174], [5.627, 4.313, 5.546], [6.888, 3.154, 7.431], [0.533, 6.795, 10.374], [9.786, 10.264, 6.072], [10.114, 6.482, 6.45], [3.222, 9.884, 6.392], [6.782, 3.162, 5.803], [-0.035, 7.867, 12.703], [4.879, 5.902, 12.632], [4.653, 4.762, 6.812], [9.652, 3.538, 6.087], [5.603, 6.199, 10.371], [8.84, 9.552, 15.664], [3.261, 10.345, 7.944], [5.63, 2.47, 9.83], [5.654, 4.35, 12.83], [1.857, 6.189, 9.746], [2.256, 9.803, 10.195], [9.857, 7.085, 11.452], [9.175, 4.836, 8.709], [6.327, 1.685, 5.312], [5.993, 0.391, 6.24], [7.526, 10.093, 10.379], [3.316, 9.734, 11.465], [0.166, 2.249, 5.945], [3.303, 5.57, 6.387], [9.31, 5.619, 11.913], [5.41, 5.811, 7.778], [2.508, 6.942, 6.804], [4.028, 0.726, 11.236], [9.405, 2.699, 15.304], [7.858, 8.752, 9.497], [2.224, 7.022, 8.397], [3.272, 8.268, 6.312], [9.987, 6.098, 8.042], [8.67, 9.215, 6.603], [1.891, 0.118, 5.771], [8.669, 7.79, 10.536], [4.352, 3.371, 7.648], [9.55, 3.537, 13.845], [10.084, 5.055, 5.64], [0.534, 0.724, 6.474], [9.829, 3.954, 9.942], [1.067, 7.062, 6.093], [2.529, 9.718, 12.836], [7.164, 4.111, 12.294], [8.748, 9.251, 8.224], [8.274, 3.358, 5.231], [9.363, 3.619, 7.67], [5.638, 2.512, 8.237], [0.442, 2.29, 15.707], [7.768, 0.528, 11.721], [3.02, 6.32, 10.846], [1.014, 3.298, 10.147], [4.597, 10.316, 5.672], [0.81, 0.624, 8.104], [6.348, 6.304, 8.978], [5.165, 1.888, 11.276], [4.459, 6.817, 11.322], [2.168, 0.381, 8.994], [7.698, 5.417, 8.973], [8.73, 1.845, 11.542], [1.758, 4.573, 9.463], [7.114, 9.103, 16.766], [-0.129, 3.355, 20.715], [3.626, 5.577, 16.394], [1.651, 0.63, 24.047], [1.756, 4.12, 20.091], [0.258, 7.731, 15.778], [3.4, 7.029, 24.479], [3.4, 9.836, 24.42], [6.899, 9.838, 24.427], [6.902, 1.779, 24.478], [3.401, 4.586, 24.425], [-0.383, 6.156, 20.763], [3.414, 1.848, 16.034], [6.34, 7.476, 16.363], [8.641, 4.633, 22.471], [5.795, 10.293, 15.839], [8.65, 7.354, 22.664], [8.65, 0.632, 24.05], [5.149, 9.881, 22.466], [6.123, 9.923, 18.384], [2.756, 7.433, 14.353], [8.684, 4.64, 20.386], [3.215, 0.166, 17.971], [1.651, 5.881, 24.052], [1.388, 5.659, 18.948], [5.094, 7.509, 19.287], [8.64, 9.882, 22.466], [3.028, 5.921, 20.758], [6.898, 4.589, 24.433], [5.15, 4.633, 22.47], [5.152, 0.631, 24.051], [8.61, 5.785, 18.775], [5.057, 6.041, 20.565], [3.267, 8.64, 20.802], [3.4, 1.777, 24.477], [-0.099, 3.217, 22.952], [5.215, 9.352, 20.16], [1.187, 8.665, 14.106], [1.648, 4.628, 22.469], [1.729, 2.817, 18.512], [3.402, 8.466, 22.949], [1.651, 2.102, 22.66], [5.151, 7.354, 22.666], [1.648, 9.877, 22.464], [3.547, 5.562, 14.505], [8.632, 7.474, 20.014], [-0.102, 9.836, 24.417], [-0.098, 7.029, 24.477], [4.751, 0.791, 20.168], [5.098, 4.595, 19.322], [-0.099, 8.466, 22.948], [0.118, 0.337, 18.02], [6.901, 3.222, 22.954], [1.722, 1.37, 17.028], [6.902, 7.03, 24.48], [3.401, 3.218, 22.951], [2.07, 4.469, 14.209], [5.273, 2.709, 19.996], [-0.098, 1.777, 24.476], [8.649, 5.883, 24.055], [5.153, 2.104, 22.666], [1.446, 9.912, 16.005], [4.846, 0.93, 17.121], [5.152, 5.882, 24.056], [8.651, 2.106, 22.664], [-0.1, 4.587, 24.423], [8.805, 8.654, 18.222], [1.462, 7.212, 20.248], [3.375, 3.088, 20.83], [1.651, 7.351, 22.662], [1.191, 8.253, 18.446], [6.9, 8.471, 22.952], [8.56, 0.606, 19.941], [0.076, 10.444, 13.843], [6.408, 4.873, 16.903], [3.68, 8.062, 16.942], [-0.166, 8.604, 20.771], [8.776, 3.648, 16.384], [6.343, 1.195, 12.082], [2.207, 1.971, 13.524], [9.119, 3.72, 12.07], [7.07, 8.776, 20.79], [0.058, 9.05, 17.167], [8.531, 1.427, 14.835], [1.951, 0.509, 20.248], [7.139, 3.107, 20.742], [7.192, 6.088, 20.815], [5.823, 2.329, 18.125], [0.655, 3.231, 11.71], [0.659, 5.137, 16.498], [4.671, 3.227, 12.072]]}, "run_times": ["melt and quench of 2 cells with the learned potential PET-MAD, 64 runs (163 atoms): 2,093 to 5,482 s each on 4 vCPUs (AMD EPYC, Intel Xeon).", "r²SCAN relaxation, 128 runs (163 atoms): 359 to 2,235 s each on 16 vCPUs (AMD EPYC, Intel Xeon).", "HSE06 single point, 4 runs (163 atoms): 521 to 1,198 s each on 16 vCPUs (AMD EPYC, Intel Xeon)."]}